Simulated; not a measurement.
{"formula": "Rb2SnCl6", "space_group": "Fm-3m", "property": "refractive index and optical absorption", "method": {"name": "r²SCAN+rVV10 by independent particles, moved to HSE06's gap, without excitons, local fields, phonons or spin–orbit coupling", "program": "dft", "known_error": "In our tests on 54 crystals with direct gaps over 1.2 eV, it missed the refractive index measured below the gap by 3% on average, while Abbe numbers were about a quarter too high, and absorption near the edge was often only half the measured."}, "notes": ["The onsets share the error of HSE06's gap. In our tests on 31 oxides and halides of Zn, Cd, Ga, In, Ge, Sn or Sb, HSE06's gap was nearly always narrower than the measured one, by 0.55 eV on average.", "The remaining notes are on the crystal's structure and ground state.", "The gap of a halide in r²SCAN+rVV10 is typically 25 to 35% too narrow, by our tests."], "structure": {"cell": {"a": 10.018}, "sites": [["Rb", "8c", 0.25, 0.25, 0.25], ["Sn", "4a", 0, 0, 0], ["Cl", "24e", 0.2438, 0, 0]], "relaxed_in": "r²SCAN+rVV10", "starting_structure": "a measured one from the Crystallography Open Database"}, "values": {"refractive_index_at_long_wavelengths": 1.74, "electronic_permittivity": 3.02, "refractive_index_at_589_nm": 1.77, "abbe_number": 36, "onset_of_direct_absorption_at_1_per_μm_eV": 4.28, "onset_above_band_gap_eV": 0.49, "onset_of_direct_absorption_at_10_per_μm_eV": 5.04, "direct_absorption_at_589_nm_per_μm": 0, "efficiency_of_an_ideal_solar_cell_0.5_μm_thick_by_direct_absorption_percent": 0.0}, "measured": ["The measured refractive index is 1.665, on a powder (Swanson et al., NBS Circular 539, 1956).", "An index that is measured with visible or near-infrared light lies above its long-wavelength limit, and the more so the nearer the light is to the gap.", "Measured: refractive index 1.658 (at 589 nm)."], "ground_state": {"method": "r²SCAN+rVV10", "program": "dft", "energy_above_hull_meV_per_atom": 0, "magnetic_order": "none"}, "notes_on_the_results": {"notes": ["Every transition is moved up by 0.87 eV, which makes the least direct gap 3.80 eV, as in HSE06. That is also its band gap.", "The transition across r²SCAN+rVV10's least direct gap, at Γ, is forbidden or nearly so: its Kane energy 2|p|²/m is under 0.01 eV. The first transition at that point whose mean Kane energy is 1 eV or more lies 0.48 eV higher.", "Direct absorption that is under 1 per μm, but can still matter in a thick piece, begins at the least direct gap of 3.80 eV.", "Up to 11 eV, the mean ε₂, smoothed, has peaks of 0.99 at 5.3 eV and 3.3 at 8.2 eV."]}, "run_times": {"this_property": ["HSE06 single point (9 atoms, 4×4×4 k-mesh): 11 s on 16 vCPUs (AMD EPYC).", "r²SCAN+rVV10 single point with independent-particle optics, 2 runs (9 atoms, 4×4×4 k-mesh): 10 s (1 k-point for the optics, 20 empty bands) and 53 s (46 empty bands) on 4 vCPUs (AMD EPYC).", "Together these used 7.1 vCPU-minutes."]}}